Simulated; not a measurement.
{"formula": "LiYb2Cl5", "space_group": "C2/c", "property": "relaxed structure and formation energy", "method": {"name": "r²SCAN", "program": "our DFT code", "known_error": "On oxides and halides in our tests, it missed measured formation enthalpies by 0.07 eV per atom and volumes by 1% on average."}, "notes": ["A learned potential took the relaxation's first steps, and DFT finished it. No distortion of lower symmetry was looked for, except any that an order of spins or orbitals brings, so the crystal may be unstable against one.", "The values with spin–orbit coupling rest on a further run, with no atom moved. All the others leave it out. In our tests on six compounds, our DFT code and VASP differed by 0.01 eV per atom on average in the coupling's effect on the formation energy.", "The hull is built from a list of measured and predicted phases of these elements, in the same method. Most of those were relaxed by a learned potential and then loosely by DFT, which in a few left the potential's cell as it was.", "A label such as Cl1 counts that element's sites, in the structure's order.", "The formation energy is relative to bcc Li, fcc Yb and Cl₂ molecules.", "Our list of phases has no other structure of this formula, so none was compared.", "r²SCAN binds trivalent Yb too weakly, by about 0.6 eV for each Yb atom beyond its usual error, and divalent YbCl₂ by 0.4, in our tests against measurement.", "With spin–orbit coupling a gap in r²SCAN is usually too narrow, so it needn't be nearer the real one than the gap without."], "values": {"formation_energy_eV_per_atom": -2.476, "energy_above_hull_meV_per_atom": 6, "cohesive_energy_eV_per_atom": 3.99, "band_gap_eV": 1.59, "gap_is_direct": true, "least_direct_gap_eV": 1.59, "density_g_per_cm3": 5.05, "volume_Å3_per_atom": 21.78, "magnetic_order": "none", "formation_energy_with_spin_orbit_eV_per_atom": -2.444, "band_gap_with_spin_orbit_eV": 1.03, "least_direct_gap_with_spin_orbit_eV": 1.03, "dimensions_of_bonding": 3, "is_polar": false, "nearest_neighbours_Å": {"Li–Cl": 2.48, "Yb–Cl": 2.74}, "neighbours": {"Li": "6 Cl (2 at 2.48, 2 at 2.56 and 2 at 2.61 Å) [LiCl₆ octahedron, angles 86 to 94°]", "Yb": "8 Cl at 2.74 to 3.14 Å", "Cl1": "4 Yb (2 at 2.83 and 2 at 2.85 Å)", "Cl2": "1 Li at 2.56 Å and 3 Yb (2 at 2.74 and 1 at 3.14 Å)", "Cl3": "2 Li at 2.48 and 2.61 Å and 3 Yb (1 at 2.82, 1 at 3.04 and 1 at 3.05 Å)"}, "shortest_distances_of_other_pairs_Å": {"Li–Yb": 3.61}, "lowest_mixture_of_other_formulas": [{"formula": "YbCl2", "space_group": "Pbca", "share_of_atoms": 0.75, "formation_energy_eV_per_atom": -2.619, "structure_is_from": "the Materials Project"}, {"formula": "LiCl", "space_group": "Fm-3m", "share_of_atoms": 0.25, "formation_energy_eV_per_atom": -2.071, "structure_is_from": "the Materials Project"}], "energy_above_that_mixture_meV_per_atom": 6}, "structure": {"cell": {"a": 15.224, "b": 6.469, "c": 7.112, "beta": 95.66}, "sites": [["Li", "4c", 0.25, 0.25, 0], ["Yb", "8f", 0.1036, 0.2257, 0.5697], ["Cl", "4e", 0, 0.0681, 0.25], ["Cl", "8f", 0.0915, 0.3812, 0.925], ["Cl", "8f", 0.219, 0.0727, 0.3159]], "relaxed_in": "r²SCAN", "before_relaxation": {"source": "a calculated one from the Materials Project", "space_group": "C2/c", "cell": {"a": 15.162, "b": 6.486, "c": 7.074, "beta": 95.45}, "sites": [["Li", "4c", 0.25, 0.25, 0], ["Yb", "8f", 0.103, 0.2278, 0.5692], ["Cl", "4e", 0, 0.0643, 0.25], ["Cl", "8f", 0.0906, 0.3824, 0.9235], ["Cl", "8f", 0.2187, 0.0732, 0.3177]]}}, "notes_on_the_results": {"notes": ["Through its 6 Cl, Li shares faces with 2 Yb, edges with 4 Yb, and corners with 4 Li (Li–Cl–Li 142°) and 4 Yb. Through its 8 Cl, Yb shares faces with 1 Li and 1 Yb, edges with 2 Li and 5 Yb, and corners with 2 Li and 5 Yb.", "The relaxed crystal is itself among the listed phases, one from the Materials Project, and the Materials Project or the COD lists a sample in its space group.", "No moments survive from a start with parallel spins.", "The band gap is direct, at Γ. The valence bands are as high at the zone-boundary point k = (0.5, 0.5, 0), to within 0.01 eV. r²SCAN puts ytterbium's filled 4f states too high, so the real gap may be much wider than r²SCAN's. Here k is in the reciprocal axes of the conventional cell."]}, "run_times": {"relaxation_and_ground_state": ["Our DFT code, r²SCAN single point, 2 runs (16 atoms): 11 s (18 k-points) and 53 s (30 k-points, spin-polarised) on 4 vCPUs (AMD EPYC).", "Our DFT code, r²SCAN single point (16 atoms, 120 k-points): 11 s on 16 vCPUs (AMD EPYC).", "Our DFT code, r²SCAN relaxation (16 atoms, 30 k-points, 8 steps): 40 s on 16 vCPUs (AMD EPYC).", "Our DFT code, r²SCAN single point with band energies (16 atoms, 36 k-points, bands at 79 k-points): 12 s on 16 vCPUs (AMD EPYC).", "Our DFT code, r²SCAN single point with band energies (16 atoms, 36 k-points, bands at 27 k-points): 27 s on 4 vCPUs (AMD EPYC).", "Our DFT code, r²SCAN+SOC single point with band energies, 2 runs (16 atoms, 18 k-points): 53 s (bands at 11 k-points) and 7.8 min (with a search for the band edges over many further k-points) on 16 vCPUs (AMD EPYC).", "Together these used 2.7 vCPU-hours."]}}